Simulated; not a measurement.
{"formula": "SrF2", "space_group": "Fm-3m", "property": "the optical frequencies, with the atoms that move in each", "method": {"name": "lattice dynamics at Γ, starting from the crystal as relaxed in HSE06+D3", "program": "our DFT code", "run_in": "HSE06+D3", "as_run": ["Our DFT code calculated the vibrations at Γ by perturbation theory in HSE06+D3, for the relaxed crystal."], "in_general": "The harmonic frequencies at the zone centre of the primitive cell are calculated in the ground state's own method and magnetic order, for a metal or an insulator. They leave out the longitudinal shift, anharmonicity and the rest of the zone, so they can't show that a crystal is stable. Against 15 or more crystals' measurements, r²SCAN's and HSE06's highest frequency was typically 2 or 3% off, more if soft. Our DFT code gives the force constants, or VASP the forces on displaced atoms, from which our own scripts take them. The scripts impose the crystal's symmetry and the acoustic sum rule, and find the modes."}, "notes": ["Our DFT code calculated the vibrations at Γ by perturbation theory in HSE06+D3, for the relaxed crystal."], "values": {"lowest_optical_vibration_at_Γ_in_cm⁻¹": 222, "highest_vibration_at_Γ_without_the_longitudinal_shift_in_cm⁻¹": 293}, "structure": {"cell": {"a": 5.756}, "sites": [["Sr", "4a", 0, 0, 0], ["F", "8c", 0.25, 0.25, 0.25]], "relaxed_in": "HSE06+D3", "starting_structure": "a measured one from the Crystallography Open Database"}, "notes_on_the_results": {"notes": ["Optical vibrations at Γ in cm⁻¹, each with the element that has the largest share of its kinetic energy: 222 (×3, 70% F), 293 (×3, 100% F). In a polar crystal these are the transverse frequencies.", "Each element's frequency in cm⁻¹, if one of its atoms moved in every primitive cell, all in step, with the other atoms held, as a root mean square over sites and directions: Sr 122 and F 245. The root mean square of all the frequencies at Γ, with the three acoustic ones as zero, is 212 cm⁻¹."]}, "run_times": {"this_calculation": ["Our DFT code, HSE06+D3 DFPT Γ-point phonons with their ground state (3 atoms, 6×6×6 k-mesh): 16 s on 16 vCPUs (Intel Xeon)."]}}